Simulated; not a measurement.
{"formula": "SrPdO3", "space_group": "Pnma", "property": "relaxed structure and formation energy", "method": {"name": "r²SCAN", "program": "dft", "known_error": "On oxides and halides in our tests, it missed measured formation enthalpies by 0.07 eV per atom and volumes by 1% on average. Its competing phases and elements may have used any of our builds. Put on one zero, their energies agreed within 0.13 meV per atom in nine of ten, but about one magnetic run in fifty ended in another state."}, "notes": ["A learned potential took the relaxation's first steps, and DFT finished it. No distortion of lower symmetry was looked for, except any that an order of spins or orbitals brings, so the crystal may be unstable against one.", "The hull is built from a list of measured and predicted phases of these elements, in the same method. Most of those were relaxed by a learned potential and then loosely by DFT, which in a few left the potential's cell as it was.", "In our tests the cohesive energies of 22 transition metals missed by 0.4 eV per atom on average, and a compound carries its elements' errors in proportion.", "A label such as O1 counts that element's sites, in the structure's order.", "The formation energy is relative to fcc Sr (ferromagnetic in r²SCAN, unlike the real metal; the moments lower that metal by about 8 meV per Sr atom), fcc Pd (ferromagnetic in r²SCAN, unlike the real metal; the moments lower that metal by about 10 meV per Pd atom) and O₂ molecules."], "caution": "Some of these results are doubtful; see the notes after them.", "values": {"formation_energy_eV_per_atom": -1.584, "energy_above_hull_meV_per_atom": 43, "cohesive_energy_eV_per_atom": 4.47, "band_gap_eV": 0.41, "gap_is_direct": true, "least_direct_gap_eV": 0.41, "density_g_per_cm3": 6.5, "volume_Å3_per_atom": 12.36, "magnetic_order": "none", "dimensions_of_bonding": 3, "is_polar": false, "nearest_neighbours_Å": {"Pd–O": 2.03, "Sr–O": 2.42}, "neighbours": {"Sr": "10 O (8 at 2.42 to 2.73 and 2 at 3.14 to 3.20 Å) [2 more O at 3.42 Å]", "Pd": "6 O at 2.03 Å [PdO₆ octahedron]", "O1": "2 Pd at 2.03 Å (155° apart) and 4 Sr (2 at 2.42 to 2.54 and 2 at 3.14 to 3.20 Å)", "O2": "2 Pd at 2.03 Å (153° apart) and 3 Sr (1 at 2.44, 1 at 2.70 and 1 at 2.73 Å)"}, "shortest_distances_of_other_pairs_Å": {"Sr–Pd": 3.23, "Sr–Sr": 3.89, "Pd–Pd": 3.95}, "lowest_mixture_of_other_formulas": [{"formula": "Sr2Pd3O8", "space_group": "C2/m", "share_of_atoms": 0.6, "formation_energy_eV_per_atom": -1.389, "structure_is_from": "Alexandria"}, {"formula": "Sr7Pd4O15", "space_group": "Pc", "share_of_atoms": 0.4, "formation_energy_eV_per_atom": -1.985, "structure_is_by_analogy": true}], "energy_above_that_mixture_meV_per_atom": 43}, "structure": {"cell": {"a": 5.595, "b": 7.906, "c": 5.59}, "sites": [["Sr", "4c", 0.0442, 0.25, 0.4918], ["Pd", "4a", 0, 0, 0], ["O", "4c", 0.4896, 0.25, 0.5783], ["O", "8d", 0.2059, 0.5393, 0.7051]], "relaxed_in": "r²SCAN", "before_relaxation": {"source": "a calculated one from the Open Quantum Materials Database", "space_group": "Pnma", "cell": {"a": 5.683, "b": 7.927, "c": 5.588}, "sites": [["Sr", "4c", 0.0508, 0.25, 0.4888], ["Pd", "4a", 0, 0, 0], ["O", "4c", 0.4803, 0.25, 0.5846], ["O", "8d", 0.2038, 0.5424, 0.7009]]}}, "notes_on_the_results": {"notes": ["With a gap as narrow as this crystal's, r²SCAN can put the wrong valley lowest, as it does in Ge.", "Through its 10 O, Sr shares faces with 2 Sr and 4 Pd, edges with 4 Sr and 4 Pd, and corners with 8 Sr. Through its 6 O, Pd shares faces with 4 Sr, edges with 4 Sr, and corners with 6 Pd (Pd–O–Pd 153 to 155°).", "Another structure of this formula, one from OQMD in space group C222_1, lies 34 meV per atom below the crystal. That structure has a formation energy of −1.618 eV per atom and 13.0 Å³ per atom, and is listed with 20 atoms in its primitive cell. On its own mesh of k-points, that structure's gap is 1.2 eV in r²SCAN.", "No moments survive from a start with parallel spins.", "The band gap is direct, at Γ. The conduction bands are as low at a point near k = (0, 0.28, 0), to within 0.01 eV. Here k is in the reciprocal axes of the conventional cell.", "In r²SCAN, a gap as narrow as this crystal's is often half the real one, or less."]}, "run_times": {"relaxation_and_ground_state": ["The learned potential PET-MAD, first guess at the structure, which DFT may not use (20 atoms): 10 s on 4 vCPUs (Intel Xeon).", "r²SCAN single point, 3 runs (20 atoms): from 20 s (36 k-points, spin-polarised) to 32 s (192 k-points) on 4 vCPUs, summing to 74 s.", "r²SCAN relaxation (20 atoms, 90 k-points, 5 steps): 11 s on 16 vCPUs (AMD EPYC).", "r²SCAN single point with band energies, 2 runs (20 atoms, 96 k-points): 11 s (bands at 34 k-points) and 18 s (bands at 117 k-points) on 16 vCPUs (AMD EPYC).", "Together these used 16 vCPU-minutes."]}}